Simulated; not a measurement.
{"formula": "BaSnSiSe4", "space_group": "P2_1/m", "property": "dielectric response", "method": {"name": "r²SCAN perturbation theory for the field, and r²SCAN+rVV10 finite displacements for the vibrations, at 0 K", "program": "dft", "known_error": "In our tests against measurements, in r²SCAN, electronic permittivities of main-group and closed-shell compounds were typically 4% too high (65 crystals)."}, "notes": ["The indices and the reflectance, at normal incidence, hold well below the gap and above the vibrations, and the polarisability is by Clausius and Mossotti's relation. A single permittivity is a mean over directions, and the single index and the reflectance follow from the mean electronic permittivity. The principal indices are listed lowest first, and the birefringence is their spread.", "Tensors have x along a and y in the plane of a and b, and a Born tensor is that of the atom at its site's listed position, with a row for each direction of the field. An element's sites are numbered in the structure's order.", "The listed frequencies are harmonic, at Γ and transverse, with each degenerate set given once, and a negative one is imaginary. Stability away from Γ wasn't calculated.", "The values leave out spin–orbit coupling.", "The remaining notes are on the crystal's structure and ground state.", "The gap in r²SCAN+rVV10 is typically 20 to 30% too narrow, by our tests."], "caution": "Some of these results are doubtful; see the notes after them.", "structure": {"cell": {"a": 6.923, "b": 6.949, "c": 8.796, "beta": 108.84}, "sites": [["Ba", "2e", 0.2273, 0.25, 0.4376], ["Sn", "2e", 0.261, 0.25, 0.9738], ["Si", "2e", 0.7166, 0.25, 0.8062], ["Se", "2e", 0.9061, 0.25, 0.639], ["Se", "2e", 0.9095, 0.25, 0.0704], ["Se", "4f", 0.4918, 0.0087, 0.2456]], "relaxed_in": "r²SCAN+rVV10", "starting_structure": "a calculated one from the Alexandria database"}, "values": {"static_permittivity": null, "electronic_permittivity": 6.84, "ionic_permittivity": null, "refractive_index": 2.61, "principal_refractive_indices": [2.539, 2.632, 2.671], "birefringence": 0.133, "reflectance_below_the_gap": 0.2, "electronic_polarisability_Å3_per_formula_unit": 31.6, "static_permittivity_tensor": null, "electronic_permittivity_tensor": [[6.86, 0, 0.17], [0, 7.14, 0], [0.17, 0, 6.51]], "born_charges_e": [{"site": "Ba", "mean": 2.99, "tensor": [[2.48, 0, 0.05], [0, 2.63, 0], [-0.26, 0, 3.87]]}, {"site": "Sn", "mean": 3.51, "tensor": [[3.88, 0, -0.01], [0, 3.41, 0], [0.49, 0, 3.24]]}, {"site": "Si", "mean": 2.34, "tensor": [[2.63, 0, 0.38], [0, 2.72, 0], [-0.4, 0, 1.68]]}, {"site": "Se1", "mean": -2.23, "tensor": [[-2.53, 0, 0.4], [0, -1.62, 0], [0.51, 0, -2.54]]}, {"site": "Se2", "mean": -2.19, "tensor": [[-2.68, 0, -0.36], [0, -1.74, 0], [-0.34, 0, -2.14]]}, {"site": "Se3", "mean": -2.22, "tensor": [[-1.89, 0.21, -0.22], [0.15, -2.7, 0.53], [0, 0.29, -2.05]]}], "infrared_active_frequencies_cm-1": [-36, 49, 60, 67, 72, 89, 97, 110, 115, 116, 130, 138, 153, 174, 235, 415, 424, 434], "permittivity_that_each_adds": null, "other_optical_frequencies_cm-1": [11, 46, 53, 59, 63, 65, 76, 78, 79, 94, 98, 112, 119, 130, 138, 155, 173, 233, 411, 423, 432], "highest_polar_longitudinal_frequency_cm-1": 449}, "ground_state": {"method": "r²SCAN+rVV10", "program": "dft", "energy_above_hull_meV_per_atom": 28, "magnetic_order": "none"}, "notes_on_the_results": {"notes": ["The static permittivity is too unsure to count as a result. A vibration at Γ is imaginary, at 36i cm⁻¹, so in r²SCAN+rVV10 the crystal would distort, unless zero-point motion or heat holds it. The ions' response holds only at a minimum. Moving the atoms along the vibration at 36i cm⁻¹ would lower the space group to P2_1. From the electrons and the real vibrations alone, the static permittivity would be 12.7 along b, and from 14.0 to 18.9 in the plane of a and c, with a mean of 15.2. That leaves out a polar vibration that came out imaginary or at zero, so a real crystal's value may be far higher for a field along that vibration's dipole.", "The lowest optical vibration's kinetic energy is 64% Se and 35% Sn, and the highest one's 83% Si and 16% Se.", "By site, the lowest vibration's kinetic energy is 60% Se2 and 35% Sn.", "The structure's symmetry forbids piezoelectricity."]}, "run_times": {"this_property": ["r²SCAN+rVV10 finite-difference Γ-point phonons with their ground state (14 atoms, 36 k-points): 2.0 min on 16 vCPUs (Intel Xeon).", "r²SCAN DFPT permittivity and Born charges with their ground state (14 atoms, 36 k-points, further k-points of its own for the field's response): 80 s on 16 vCPUs (Intel Xeon).", "Together these used 53 vCPU-minutes."]}}